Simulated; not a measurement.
{"formula": "VWFe", "space_group": "P4/nmm", "property": "optical response and colour of a metal", "method": {"name": "r²SCAN", "program": "dft", "known_error": "In our tests on 21 metals, its reflectance near 633 nm missed the measured one by 4 percentage points in the median, but by 19 to 28 in copper, TiN and AuAl₂, and in an earlier test by 38 in VN."}, "notes": ["The spectrum is that of independent particles, without local fields or spin–orbit coupling. The free electrons' damping isn't calculated, but taken as 0.1 eV. The transitions between bands are smeared by 0.1 eV, and their lifetimes, which would smooth peaks and dips, are left out.", "A reflectance is a flat surface's at normal incidence, and the colour is that of its mirror reflection in daylight. They and ε are means over polarisations. The film is free-standing and has that mean ε, and the sunlight is AM1.5G. The sphere is far smaller than the wavelength, and a value for a range is a mean over photon energy. The dip is the lowest clear local minimum from 390 to 750 nm, and its place is only rough.", "These are the figures of the magnetic order that is given, and can change much with that order. The plasma energy and colour can be far off if the moments are false.", "The lowest plasmon is taken as the first energy at which ε₁ rises through zero with an ε₂ under 2, or under 5 if that zero is sharp. The strongest peak of energy loss can lie far higher. Over 8 eV ε₁ often grazes zero, so the plasmon can be many eV wide, and another zero could have counted. Its energy hasn't been tested against measurement.", "The remaining notes are on the crystal's structure and ground state.", "r²SCAN puts the magnetic metals Cr, Fe and Co too low in energy beside many of their compounds, so one that has been made can seem unstable, most of all where that element is among its competing phases.", "r²SCAN can give a metal moments that are too large, or that the real one lacks, and can choose the wrong order."], "values": {"unscreened_plasma_energy_of_free_electrons_eV": 4.97, "least_unscreened_plasma_energy_over_polarisations_eV": 4.47, "polarisation_of_plasmon_and_onset": "across c", "lowest_plasmon_eV": 15.85, "interband_onset_eV": null, "reflectance_percent": {"450 nm": 60, "550 nm": 57, "633 nm": 55, "650 nm": 55}, "permittivity_at_633_nm": {"ε1": 8.4, "ε2": 27}, "dip_in_reflectance": {"wavelength_nm": 630, "reflectance_percent": 55}, "interband_ε2": {"0.5 eV": 42, "0.75 eV": 37, "1 eV": 34, "1.25 eV": 31, "1.5 eV": 31, "2 eV": 27, "3 eV": 25, "5 eV": 13}, "colour_CIELAB": {"L*": 80, "a*": 0, "b*": -3, "C*": 3}, "sunlight_absorbed_by_an_opaque_piece_percent": 40, "daylight_through_a_10_nm_film_percent": 14, "width_of_hyperbolic_range_eV": 0.0, "absorption_of_a_small_sphere_in_water_um2_per_um3": {"400 to 700 nm": 8.7, "700 to 1350 nm": 4.0}, "mean_interband_ε2_from_800_to_2500_nm": 34}, "structure": {"origin_choice": 2, "cell": {"a": 3.047, "c": 8.905}, "sites": [["V", "2c", 0.25, 0.25, 0.2345], ["W", "2c", 0.25, 0.25, 0.5907], ["Fe", "2c", 0.25, 0.25, 0.9218]], "relaxed_in": "r²SCAN", "starting_structure": "a calculated one from the Alexandria database"}, "ground_state": {"method": "r²SCAN", "program": "dft", "energy_above_hull_meV_per_atom": 54, "magnetic_order": "ferrimagnetic"}, "notes_on_the_results": {"notes": ["The free electrons' plasma energy is 4.97 eV (5.2 across c and 4.5 along c). The plasmon is given for light polarised across c, where the crystal conducts best. That polarisation's ε₁ first rises through zero at 1.07 eV, but with an ε₂ of 37 that is too damped to count as a plasmon. The lowest zero that is sharp, or has little loss, is the plasmon at 15.85 eV.", "For light polarised across c, the ε₂ of the transitions between bands is already over 1 at 0.3 eV, the lowest energy that is looked at, so no onset is given. A clear window, in which it stays under 1 just above the plasmon, is looked for only where the plasmon lies under 5 eV.", "At 633 nm, depending on the polarisation, it reflects 56% across c and 53% along c, a contrast of 2 points by the unrounded values.", "The absorption of a small sphere of it in water has no strong, clear peak between 0.5 and 5 eV, but rises to 42 μm² per μm³ by 5 eV. The sphere's plasmon needs ε₁ near −3.5 and a small ε₂.", "From 0.83 eV to 1.07 eV, ε₁ is negative for one polarisation and positive for another, and that is the widest of several such stretches. But to count as hyperbolic it has to be larger in size than ε₂ in both, and no such range is 0.05 eV wide. Within that stretch it comes nearest at 0.92 eV, where ε is −5.0 + 42i across c and 4.0 + 34i along c."]}, "run_times": {"this_property": ["r²SCAN single point with independent-particle optics (6 atoms, 1,024 k-points, 103 bands, k·p interpolation between the k-points, spin-polarised): 3.8 min on 4 vCPUs (Intel Xeon)."]}}